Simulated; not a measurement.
{"formula": "NdBi2O4Br", "space_group": "P4/mmm", "property": "point defect", "of": {"defect": "Br vacancy"}, "method": {"name": "HSE06 supercell at one k-point, with the atoms held where r²SCAN left them after a search in PBEsol, and corrected for its size", "program": "VASP 6.6.1, with our DFT code for the band gap and the permittivities, and pydefect 0.10.1 for the correction", "known_error": "Seven anion vacancies' levels were 0.5 eV from measured ones on average."}, "notes": ["Charges from +1 to −1 were calculated, in a supercell of 64 atoms whose images lie 11.2 Å apart. There, at one mean-value k-point, away from Γ, VASP relaxed five defect structures with PBEsol, and then, with r²SCAN, the best at each charge that the defect held. A relaxation stops, often at its first step in the second functional, once it is predicted to gain under 4 meV more in the first or 8 meV in the second, and that gain is counted. One that runs out of steps may have up to 50 meV left. The size correction (after Kumagai and Oba) uses a static permittivity of 15 to 35 by axis.", "A shallow level's depth isn't the hybrid's own, since the model takes its mass and permittivity from the study in r²SCAN.", "The remaining notes are on the crystal's structure and ground state.", "Nd is calculated as trivalent, with its 4f electrons held in the core, so their moment and levels are left out. Its PAW file is pslibrary's, regenerated with an added f projector that was set by agreement with VASP.", "The gap in r²SCAN is typically 20 to 30% too narrow, by our tests.", "With spin–orbit coupling a gap in r²SCAN is usually too narrow, so it needn't be nearer the real one than the gap without.", "The ground state's values with spin–orbit coupling are our DFT code's without it, plus the changes that VASP finds in r²SCAN, since our DFT code can't add it with our PAW files that hold 4f electrons in the core."], "caution": "Some of these results are doubtful; see the notes after them.", "structure": {"cell": {"a": 3.945, "c": 9.344}, "sites": [["Nd", "1a", 0, 0, 0], ["Bi", "2h", 0.5, 0.5, 0.272], ["O", "4i", 0, 0.5, 0.1571], ["Br", "1b", 0, 0, 0.5]], "relaxed_in": "r²SCAN", "starting_structure": "a measured one from the Crystallography Open Database"}, "values": {"host_band_gap_eV": 2.14, "stable_charges": [1, 0], "transition_levels": [{"charges": "+1/0", "above_valence_band_eV": 2.14, "below_conduction_band_eV": 0.0, "kind": "shallow donor"}]}, "ground_state": {"method": "r²SCAN", "program": "our DFT code", "energy_above_hull_meV_per_atom": 0, "magnetic_order_without_4f_moments": "none"}, "notes_on_the_results": {"notes": ["VASP then ran HSE06 on two of the defect's structures and on the perfect cell, with the atoms held. Those are the states that were stable in r²SCAN or might become so, and the hybrid hasn't tested any other charge. The valence-band top is the perfect cell's highest level, moved by r²SCAN's step from its k-point to the true top, and the gap of 2.1 eV is HSE06's by our DFT code. These values leave out spin–orbit coupling, which narrows the ground state's gap by 0.17 eV. The 4f electrons of Nd are held in the core, so any band edge, level or trapping that they would bring is left out.", "As the Fermi level rises through the gap, the defect's charge goes from +1 to 0. (+1/0) is shallow: no deeper state of its electron was found, and a hydrogen-like model with a calculated band mass of 0.28 free-electron masses binds it by under 0.01 eV. No negative state was found to be stable in the gap.", "Counting from the valence-band top, the study from r²SCAN's energies, in the same gap, has (+1/0) shallow, under 0.01 eV from the conduction-band bottom by a hydrogen-like model.", "At a charge of +1, its 8 nearest Bi (at first 3.51 Å away) move about 0.05 Å outwards, its 8 nearest O (at first 3.76 Å away) move by under 0.05 Å on average, and its 4 nearest Br (at first 3.95 Å away) move about 0.1 Å inwards.", "In HSE06 some of the charge is in a band at a charge of 0, so that state is left out.", "These further numbers aren't settled. A state at a charge of 0 isn't counted, since some of the charge is in a band. If it is counted, then by HSE06's own states, at +1 and 0, (+1/0) lies 0.37 eV inside the conduction band. The energy of so spread an electron depends on the cell. At its one k-point, the perfect crystal's lowest empty level lies 0.70 eV above the conduction-band bottom, and the electron gains up to 0.11 eV by exchange with itself.", "The remaining notes are on the crystal's structure and ground state.", "The ground state's band edges weren't searched for again with spin–orbit coupling, so its gap with that may be too wide."]}, "run_times": {"this_property": ["Our DFT code, r²SCAN single point, 2 runs (8 atoms): 5 s (64 k-points) and 6 s (256 k-points) on 4 vCPUs (Intel Xeon).", "Our DFT code, HSE06 single point with band energies (8 atoms, 64 k-points, bands at 1 k-point): 20 s on 16 vCPUs (Intel Xeon).", "Our DFT code, r²SCAN single point with band energies (8 atoms, 128 k-points, bands at 4 k-points): 5 s on 4 vCPUs (AMD EPYC).", "Our DFT code, r²SCAN DFPT Γ-point phonons, permittivity and Born charges with their ground state (8 atoms, 100 k-points, 400-point k-mesh for the field's response in a reduced basis, 1,176-point k-mesh for the sum of the electric susceptibility): 61 s on 16 vCPUs (AMD EPYC).", "pydefect, finite-size charge corrections, 5 runs: 2 s each on 4 vCPUs (Intel Xeon), summing to 10 s.", "Its runs, timed or not, include those on the perfect crystal, and the semilocal search for the defect's structures."]}}